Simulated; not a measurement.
{"formula": "Co2AsP", "space_group": "P2_1/m", "property": "Bader charges", "method": {"name": "r²SCAN, with Bader's analysis of the density", "program": "our DFT code", "known_error": "In our tests on over 100 crystals, our DFT code's and VASP's mean charges of an element differed by 0.01 e in the median, and by about 0.3 e at most, in perchlorates, where our DFT code's match a calculation with all the electrons."}, "notes": ["A Bader charge is not an oxidation state: in a salt it's usually smaller, and in an alloy it also counts how the atoms share the space.", "Our own script averages the atoms' charges, and gives any maximum of the density on a bond between two like atoms of a non-metal or metalloid to those atoms.", "Electrons between the atoms, as in an electride, count as an atom's unless the density has a maximum there.", "The remaining notes are on the crystal's structure and ground state.", "r²SCAN puts the magnetic metals Cr, Fe and Co too low in energy beside many of their compounds, so one that has been made can seem unstable, most of all where that element is among its competing phases.", "r²SCAN can give a metal moments that are too large, or that the real one lacks, and can choose the wrong order."], "values": {"mean_charges_e": {"Co": 0.22, "As": -0.17, "P": -0.27}, "mean_basin_volumes_Å3": {"Co": 10.0, "As": 15.6, "P": 13.7}}, "structure": {"cell": {"a": 5.1, "b": 3.355, "c": 5.745, "beta": 90.14}, "sites": [["Co", "2e", 0.0014, 0.25, 0.3126], ["Co", "2e", 0.4942, 0.25, 0.2245], ["As", "2e", 0.2022, 0.25, 0.9137], ["P", "2e", 0.6994, 0.25, 0.5801]], "relaxed_in": "r²SCAN", "starting_structure": "a calculated one from the Open Quantum Materials Database"}, "ground_state": {"method": "r²SCAN", "program": "our DFT code", "energy_above_hull_meV_per_atom": 63, "magnetic_order": "ferromagnetic"}, "run_times": {"this_property": ["Our DFT code, r²SCAN single point with Bader charges (8 atoms, 840 k-points, spin-polarised): 41 s on 16 vCPUs (AMD EPYC)."]}}